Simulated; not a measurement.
{"formula": "Na5IO4Cl2", "space_group": "Amm2", "property": "refractive index and optical absorption", "method": {"name": "r²SCAN by independent particles, moved to HSE06's gap, without excitons, local fields, phonons or spin–orbit coupling", "program": "dft", "known_error": "In our tests on 54 crystals with direct gaps over 1.2 eV, it missed the refractive index measured below the gap by 3% on average, while Abbe numbers were about a quarter too high, and absorption near the edge was often only half the measured."}, "notes": ["Local fields, which are strong in a molecule or a molecular ion, would lower the index most along its bonds, and can halve the birefringence. If p, d or f levels of I form a band edge, spin–orbit coupling mixes them, which can brighten a weak or forbidden transition, though not one that parity forbids, and can shrink the spread between polarisations.", "Coordinates of k are in the reciprocal axes of the conventional cell.", "The remaining notes are on the crystal's structure and ground state.", "The gap in r²SCAN is typically 20 to 30% too narrow, by our tests."], "values": {"refractive_index_at_long_wavelengths": 1.61, "electronic_permittivity": 2.59, "refractive_index_at_589_nm": 1.64, "refractive_index_at_589_nm_by_polarisation": {"along a": 1.64, "along b": 1.7, "along c": 1.56}, "birefringence_at_long_wavelengths": 0.126, "birefringence_at_589_nm": 0.141, "abbe_number": 32, "onset_of_direct_absorption_at_1_per_μm_eV": 4.67, "onset_above_band_gap_eV": 0.01, "onset_of_direct_absorption_at_10_per_μm_eV": 5.05, "direct_absorption_at_589_nm_per_μm": 0, "efficiency_of_an_ideal_solar_cell_0.5_μm_thick_by_direct_absorption_percent": 0.0}, "structure": {"cell": {"a": 6.905, "b": 10.681, "c": 6.294}, "sites": [["Na", "2a", 0, 0, 0], ["Na", "8f", 0.2811, 0.198, 0.35], ["I", "2b", 0.5, 0, 0.0216], ["Cl", "4d", 0, 0.1661, 0.6639], ["O", "4c", 0.2834, 0, 0.1951], ["O", "4e", 0.5, 0.1824, 0.0472]], "relaxed_in": "r²SCAN", "starting_structure": "a calculated one from the Alexandria database"}, "ground_state": {"method": "r²SCAN", "program": "dft", "energy_above_hull_meV_per_atom": 94, "magnetic_order": "none"}, "notes_on_the_results": {"notes": ["Every transition is moved up by 0.94 eV, which makes the least direct gap 4.66 eV, as in HSE06. That is also its band gap.", "The transition across r²SCAN's least direct gap, at the zone-boundary point k = (0.5, 0, 0), is weak: its Kane energy 2|p|²/m is 0.24 eV, as a mean over polarisations (0.71 along a, 0.00 along b and 0.00 along c). The first transition at that point whose mean Kane energy is 1 eV or more lies 2.21 eV higher.", "Some polarisation reaches 1 per μm at 4.66 eV, and at 5.47 eV all of them do, a spread of 0.81 eV. By axis, it is first reached at 4.66 eV along a, 5.01 eV along b and 5.47 eV along c. In between, the strongest absorption falls back to 0.63 per μm, at 5.39 eV.", "Up to 12 eV, the mean ε₂, smoothed by 0.1 eV, has peaks of 0.88 at 5.2 eV, 2.7 at 6.8 eV and 3.5 at 10.2 eV.", "The onsets share the error of HSE06's gap. In our tests on crystals other than halides to which it gave 4 to 6 eV, HSE06 missed 14 measured band gaps by 0.4 eV on average, nearly always too narrow, and 28 edges of absorption by as much, either way."]}, "run_times": {"this_property": ["HSE06 single point with band energies (12 atoms, 3×3×3 k-mesh, bands at 5 k-points): 20 s on 16 vCPUs (Intel Xeon).", "r²SCAN single point with independent-particle optics (12 atoms, 72 k-points, 36-point k-mesh for the optics, 96 bands, k·p interpolation between the k-points): 48 s on 4 vCPUs (Intel Xeon).", "r²SCAN single point with independent-particle optics (12 atoms, 72 k-points, 1 k-point for the optics, 25 empty bands): 31 s on 4 vCPUs (Intel Xeon).", "Together these used 11 vCPU-minutes."]}}